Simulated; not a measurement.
{"formula": "CaAl4S7", "space_group": "Pmn2_1", "property": "point defect", "of": {"defect": "S on Al's site", "site": ["Al", "4b", 0.1203, 0.6522, 0.2228]}, "method": {"name": "r²SCAN supercell at one k-point, searched from several starting structures in PBEsol, corrected for its size, and set against HSE06's band edges", "program": "VASP 6.6.1, with our DFT code for the band edges and the permittivity, and pydefect 0.10.1 for the correction"}, "notes": ["The remaining notes are on the crystal's structure and ground state.", "The gap in r²SCAN is typically 20 to 30% too narrow, by our tests."], "caution": "Some of these results are doubtful; see the notes after them.", "values": {"host_band_gap_eV": 4.52, "stable_charges": [1, 0, -1, -3], "further_charges_may_be_stable": true, "transition_levels": [{"charges": "+1/0", "above_valence_band_eV": 1.56, "below_conduction_band_eV": 2.96}, {"charges": "0/-1", "above_valence_band_eV": 1.7, "below_conduction_band_eV": 2.82}, {"charges": "-1/-3", "above_valence_band_eV": 3.14, "below_conduction_band_eV": 1.38}], "formation_energy_with_fermi_level_at_valence_band_top_eV": {"+1": 0.46, "0": 2.02, "-1": 3.73, "-2": 6.95, "-3": 10.0}, "formation_energy_with_fermi_level_in_mid_gap_eV": 1.47, "growth_for_these_energies": {"favours_the_defect": "most", "chemical_potentials_from_elements_at_0_K_eV": {"S": 0.0, "Al": -3.11}, "in_equilibrium_with": ["the phases into which the crystal would decompose, in its place", "elemental S", "solid Al₂S₃ from the Materials Project"]}, "opposite_growth": {"chemical_potentials_from_elements_at_0_K_eV": {"S": -2.07, "Al": 0.0}, "in_equilibrium_with": ["the phases into which the crystal would decompose, in its place", "elemental Al", "solid Al₂S₃ from the Materials Project"], "adds_to_formation_energy_eV": 5.18}, "unpaired_electrons": {"+1": 0, "0": 1, "-1": 0, "-3": 0}, "capture_of_a_carrier": {"charge_before": 0, "captures": "electron", "zero_phonon_line_eV": 2.82, "relaxation_energy_eV": 0.7, "mean_phonon_energy_meV": 37, "huang_rhys_factor": 19.0, "classical_barrier_to_nonradiative_capture_eV": 1.59, "emission_peak_if_radiative_eV": 2.11, "emission_width_at_300_K_eV": 0.48}}, "structure": {"cell": {"a": 15.119, "b": 6.263, "c": 6.065}, "sites": [["Ca", "2a", 0, 0.0793, 0], ["Al", "4b", 0.1203, 0.6522, 0.2228], ["Al", "4b", 0.2493, 0.8352, 0.7341], ["S", "2a", 0, 0.812, 0.3603], ["S", "4b", 0.1184, 0.7286, 0.8612], ["S", "4b", 0.1191, 0.3064, 0.3114], ["S", "4b", 0.2448, 0.8176, 0.3543]], "relaxed_in": "r²SCAN", "starting_structure": "a guess, made by putting other elements into another crystal's structure, and relaxing or resizing it with learned potentials"}, "ground_state": {"method": "r²SCAN", "program": "our DFT code", "energy_above_hull_meV_per_atom": 53, "magnetic_order": "none"}, "notes_on_the_results": {"notes": ["Charges from +3 to −3 were calculated, in a supercell of 96 atoms whose images lie 12.5 Å apart. There, at one mean-value k-point, away from Γ, VASP relaxed 28 defect structures with PBEsol, and then, with r²SCAN, the best at each charge that the defect held. A relaxation stops, often at its first step in the second functional, once it is predicted to gain under 4 meV more in the first or 8 meV in the second, and that gain is counted. One that runs out of steps may have up to 50 meV left. The size correction (after Kumagai and Oba) uses a static permittivity of 6.9 to 8.2 by axis. Of two sites it is on the one that is lowest at a charge of +3, by 0.19 eV in PBEsol. Its other charges were started only there, and on another site its levels may differ.", "Aligned by the mean electrostatic potential, HSE06's valence-band top lies 0.45 eV below r²SCAN's, and its conduction-band bottom 0.16 eV above r²SCAN's, whose gap is 3.92 eV with the supercell's settings. Unless it is said below, a deep level stays put while those edges move, so its depth changes by that edge's shift.", "The level (−1/−3) takes more than one electron at once, but there the charge −2 lies 0.08 eV higher, so near that a negative U isn't shown.", "At a charge of +3, it has 3 S at 2.06 to 2.11 Å, where Al had 4 S at 2.23 to 2.29 Å (of which 1 S is now 3.13 Å away), and one S atom has moved 0.8 Å away from the defect's site, and two S have formed a bond of 2.16 Å. At a charge of +1, it has 3 S at 2.07 to 2.12 Å, where Al had 4 S at 2.23 to 2.29 Å (of which 1 S is now 3.12 Å away), and 2 S atoms have moved 0.6 to 0.7 Å away from the defect's site. At a charge of 0, with one unpaired electron and 87% of the atoms' spin on three S, it has 3 S at 2.07 to 2.46 Å, where Al had 4 S at 2.23 to 2.29 Å (of which 1 S is now 3.81 Å away), and lies 1.2 Å off the site. At a charge of −1, it has 3 S at 2.09 to 2.50 Å, where Al had 4 S at 2.23 to 2.29 Å (of which 1 S is now 3.66 Å away), and lies 1.0 Å off the site. At a charge of −3, it has 2 S at 2.23 to 2.71 Å and 1 Al at 2.30 Å, where Al had 4 S at 2.23 to 2.29 Å (of which 2 S are now 3.31 to 3.67 Å away), and lies 1.3 Å off the site, and one Ca atom has moved 1.3 Å towards the defect's site.", "These energies put the crystal 53 meV per atom above its competing phases of other formulas, so it is taken as level with them, which narrows the chemical potentials' range or fixes them.", "At a charge of 0 the defect can capture an electron from the conduction-band bottom, which frees 2.82 eV. The atoms then move, by 3.6 amu^½ Å in mass-weighted distance, and give 0.70 eV to phonons, so the emission peaks at 2.11 eV. Of that relaxation, 0.16 eV is the correction for the cell's size, mostly for the ions' polarisation beyond it. The motion and its forces are only those within the cell. By the forces that set off that motion, the phonons' mean energy is 37 meV, and so the Huang–Rhys factor is 19. That makes the band 0.38 eV wide at half its height in the cold, and 0.48 eV at 300 K. The two states' parabolas cross 1.6 eV up, which is the classical barrier to capture without light. Any error in HSE06's gap passes into these energies. Stiff modes rule the phonons' mean energy, so the Huang–Rhys factor is a lower bound. In our tests in GaN, this method's emission peaks were 0.15 to 0.9 eV too low.", "At a charge of +3, but for the move of the valence-band top to HSE06's, holes are bound hardly more deeply than in the perfect crystal, if at all, and may lie on the host. So that charge isn't counted. Whether a charge more positive than +1 is stable isn't known, since that turns on an energy that this method can't give.", "These numbers aren't settled, and are only for information. With the Fermi level at the valence-band top, the formation energy came out at −0.37 eV at a charge of +3 and 0.54 eV at +2. Counted from the valence-band top, the runs put the level (+3/+1) at 0.42 eV.", "With the Fermi level less than 1.19 eV below the conduction-band bottom its energy is below zero, so it would form until it had pushed the Fermi level back. No growth is in equilibrium with so unstable a crystal. Its own atoms' chemical potentials are on average 0.05 eV higher than those that are used, and one element's may be many times that, which would shift the formation energies, but not the levels.", "The size correction reaches 1.6 eV, so the energy at a charge of −3 is less sure. The charge 0 is stable by only 0.07 eV, which is within this method's error, so it may not be stable at all. Only the nearest neighbours are listed, so longer bonds may be left out. HSE06 often makes so wide a gap too narrow, by a few tenths of an eV or, in the widest, by over 2 eV, so levels may lie further from one edge or both than is given, and one just inside the true gap may be missed. The edges' error also passes into the formation energies of charged states, and of those with a shallow or localised carrier."], "on_the_method": {"known_error": "This sort of defect wasn't checked systematically, but donors' levels deeper than 0.1 eV were 0.4 eV from measured ones on average, and anion vacancies' 0.6 eV; formation energies were 0.5 eV off for Schottky and Frenkel pairs, nearly all in halides, and a like calculation of neutral oxygen vacancies was 0.8 eV off."}}, "run_times": {"this_property": ["Our DFT code, r²SCAN single point (24 atoms, 18 k-points): 22 s on 4 vCPUs (AMD EPYC).", "Our DFT code, HSE06 single point with band energies (24 atoms, 12 k-points, bands at 5 k-points): 2.7 min on 16 vCPUs (AMD EPYC).", "Our DFT code, r²SCAN single point with band energies (24 atoms, 36 k-points, bands at 4 k-points): 35 s on 4 vCPUs (AMD EPYC).", "Our DFT code, r²SCAN DFPT Γ-point phonons, permittivity and Born charges with their ground state (24 atoms, 18 k-points, further k-points of its own for the field's response): 76 s on 16 vCPUs (AMD EPYC).", "pydefect, finite-size charge corrections, 33 runs: 2 to 3 s each on 4 vCPUs (AMD EPYC), summing to 74 s.", "Its runs, timed or not, include those on the perfect crystal, and any on an element, but not those behind its hull of competing phases."]}}